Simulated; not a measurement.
{"formula": "Y3PdN", "space_group": "Cmcm", "property": "plasma frequency and Fermi velocity", "method": {"name": "r²SCAN", "program": "The DFT code and BoltzTraP2 26.3.1", "known_error": "In our tests on 28 metals, its plasma frequencies missed the measured ones by 13% in the median and were mostly too high, most of all in the magnets Fe and FeSn, at 1.7 and 2.6 times the measured."}, "notes": ["BoltzTraP2 interpolated the bands from 1205 irreducible k-points. The sums over the Fermi surface are at 300 K, without spin–orbit coupling. The plasma frequency is Drude's, unscreened. All electrons are taken to have one mean free path λ, which isn't calculated. Correlations that make electrons heavier are left out.", "These are the figures of the magnetic order that is given, and can change much with that order.", "The remaining notes are on the crystal's structure and ground state.", "r²SCAN can give a metal moments that are too large, or that the real one lacks, and can choose the wrong order."], "structure": {"cell": {"a": 3.594, "b": 12.568, "c": 9.286}, "sites": [["Y", "4c", 0, 0.0609, 0.25], ["Y", "8f", 0, 0.3736, 0.0603], ["Pd", "4c", 0, 0.7469, 0.25], ["N", "4a", 0, 0, 0]], "relaxed_in": "r²SCAN", "starting_structure": "a calculated one from the Alexandria database"}, "values": {"plasma_frequency_eV": 2.55, "rms_fermi_velocity_1e5_m_per_s": 3.05, "resistivity_times_mean_free_path_1e-16_ohm_m2": 25.2, "lowest_plasma_frequency_eV": 1.38, "highest_plasma_frequency_eV": 3.37, "resistivity_times_mean_free_path_along_best_axis_1e-16_ohm_m2": 16.2, "resistivity_times_mean_free_path_along_worst_axis_1e-16_ohm_m2": 70.4, "spin_polarisation_of_current_percent": 21}, "ground_state": {"method": "r²SCAN", "program": "dft", "energy_above_hull_meV_per_atom": 77, "magnetic_order": "ferromagnetic", "kind_of_order_is_decided_in_this_method": false}, "notes_on_the_results": {"notes": ["The plasma frequency is 3.37 eV along c, 2.51 along a and 1.38 along b, with a root mean square of 2.55.", "The resistivity times λ is 16.2 × 10⁻¹⁶ Ω m² along c, 23.3 along a and 70.4 along b, with a harmonic mean of 25.2.", "The mean plasma frequency is 1.98 eV for the majority spin and 1.61 eV for the minority spin, which add in squares. In these sums the two spins have 0.40 and 0.16 states per eV and atom, with root-mean-square velocities of 2.82 and 3.56 × 10⁵ m/s. With one relaxation time, the current's spin polarisation is 21%, in favour of the majority spin."]}, "run_times": {"this_property": ["r²SCAN single point with band energies, 8 runs (10 atoms, 432 k-points, spin-polarised): from 29 s (bands at 88 k-points) to 46 s (bands at 320 k-points) on 16 vCPUs (AMD EPYC), summing to 4.9 min.", "BoltzTraP2, band interpolation and Boltzmann transport, 4 runs (10 atoms): from 4 s (14 bands, 88 irreducible k-points) to 8 s (15 bands, 1,205 irreducible k-points) on 4 vCPUs (AMD EPYC), summing to 20 s.", "Together these used 79 vCPU-minutes."]}}